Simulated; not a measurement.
{"formula": "La2PdCu3Al4", "space_group": "P-4m2", "property": "relaxed structure and formation energy", "method": {"name": "r²SCAN", "program": "dft", "known_error": "On alloys and other crystals with few anions or none in our tests, it missed measured formation enthalpies by 0.05 eV per atom and volumes by 1.5% on average. Its competing phases and elements may have used any of our builds. Put on one zero, their energies agreed within 0.13 meV per atom in nine of ten, but about one magnetic run in fifty ended in another state."}, "notes": ["A learned potential took the relaxation's first steps, and DFT finished it. No distortion of lower symmetry was looked for, except any that an order of spins or orbitals brings, so the crystal may be unstable against one.", "The hull is built from a list of measured and predicted phases of these elements, in the same method. Most of those were relaxed by a learned potential and then loosely by DFT, which in a few left the potential's cell as it was.", "In our tests the cohesive energies of 22 transition metals missed by 0.4 eV per atom on average, and a compound carries its elements' errors in proportion.", "The states at the Fermi level are averaged over about 0.1 eV.", "A label such as Cu1 counts that element's sites, in the structure's order.", "The formation energy is relative to double hcp La, fcc Pd (ferromagnetic in r²SCAN, unlike the real metal; the moments lower that metal by about 10 meV per Pd atom), fcc Cu and fcc Al.", "Our list of phases has no other structure of this formula, so none was compared."], "values": {"formation_energy_eV_per_atom": -0.522, "energy_above_hull_meV_per_atom": 46, "cohesive_energy_eV_per_atom": 4.32, "band_gap_eV": 0.0, "states_at_fermi_level_per_eV_per_atom": 0.7, "unenhanced_sommerfeld_coefficient_mJ_per_K2_per_mol_of_atoms": 1.65, "density_g_per_cm3": 5.99, "volume_Å3_per_atom": 18.94, "magnetic_order": "none", "dimensions_of_bonding": 3, "is_polar": false, "nearest_neighbours_Å": {"Cu–Al": 2.5, "Pd–Al": 2.5, "La–Cu": 3.28}, "neighbours": {"La": "6 Cu (4 at 3.28 and 2 at 3.34 Å), 8 Al (4 at 3.30 and 4 at 3.34 Å) and 2 Pd at 3.34 Å", "Pd": "4 Al at 2.50 Å, 4 Cu at 3.04 Å and 4 La at 3.34 Å [distorted cuboctahedron]", "Cu1": "4 Al at 2.50 Å, 4 Pd at 3.04 Å and 4 La at 3.34 Å [distorted cuboctahedron]", "Cu2": "5 Al (1 at 2.51 and 4 at 2.53 Å) and 4 La at 3.28 Å", "Al1 and Al2": "4 Cu at 2.53 Å, 4 Al at 3.04 Å and 4 La at 3.34 Å", "Al3": "2 Pd at 2.50 Å, 3 Cu (2 at 2.50 and 1 at 2.51 Å) and 4 La at 3.30 Å"}, "lowest_mixture_of_other_formulas": [{"formula": "La2Cu5Al5", "space_group": "Pmmm", "share_of_atoms": 0.72, "formation_energy_eV_per_atom": -0.451, "structure_is_from": "Alexandria"}, {"formula": "La3Pd4Al4", "space_group": "Immm", "share_of_atoms": 0.22, "formation_energy_eV_per_atom": -0.875, "structure_is_from": "Alexandria"}, {"formula": "LaPdAl", "space_group": "Pnma", "share_of_atoms": 0.06, "formation_energy_eV_per_atom": -0.838, "structure_is_by_analogy": true}], "energy_above_that_mixture_meV_per_atom": 46}, "structure": {"cell": {"a": 4.303, "c": 10.227}, "sites": [["La", "2g", 0, 0.5, 0.25], ["Pd", "1a", 0, 0, 0], ["Cu", "1b", 0.5, 0.5, 0], ["Cu", "2g", 0, 0.5, 0.6292], ["Al", "1c", 0.5, 0.5, 0.5], ["Al", "1d", 0, 0, 0.5], ["Al", "2g", 0, 0.5, 0.875]], "relaxed_in": "r²SCAN", "before_relaxation": {"source": "a calculated one from the Alexandria database", "space_group": "P-4m2", "cell": {"a": 4.334, "c": 10.216}, "sites": [["La", "2g", 0, 0.5, 0.2486], ["Pd", "1a", 0, 0, 0], ["Cu", "1b", 0.5, 0.5, 0], ["Cu", "2g", 0, 0.5, 0.6297], ["Al", "1c", 0.5, 0.5, 0.5], ["Al", "1d", 0, 0, 0.5], ["Al", "2g", 0, 0.5, 0.8743]]}}, "notes_on_the_results": {"notes": ["No lower state came from starting with parallel or opposed spins."]}, "run_times": {"relaxation_and_ground_state": ["The learned potential PET-MAD, first guess at the structure, which DFT may not use (10 atoms): 16 s on 4 vCPUs (AMD EPYC).", "r²SCAN single point, 8 runs (10 atoms): from 10 s (192 k-points, light settings) to 37 s (64 k-points, spin-polarised) on 4 vCPUs (AMD EPYC), summing to 2.8 min.", "r²SCAN single point, 4 runs (20 atoms, spin-polarised, light settings): from 16 s (98 k-points) to 29 s (96 k-points) on 16 vCPUs (AMD EPYC), summing to 97 s.", "r²SCAN relaxation (10 atoms, 196 k-points, 5 steps): 34 s on 4 vCPUs (Intel Xeon).", "r²SCAN relaxation (10 atoms, 486 k-points, 5 steps): 15 s on 16 vCPUs (AMD EPYC).", "r²SCAN single point with band energies (10 atoms, 256 k-points, bands at 126 k-points): 7 s on 16 vCPUs (AMD EPYC).", "Together these used 46 vCPU-minutes."]}}